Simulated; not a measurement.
{"formula": "Y2MgPt3Si4", "space_group": "P-4m2", "property": "relaxed structure and formation energy", "method": {"name": "r²SCAN", "program": "dft", "known_error": "On alloys and other crystals with few anions or none in our tests, it missed measured formation enthalpies by 0.05 eV per atom and volumes by 1.5% on average. Its competing phases and elements may have used any of our builds. Put on one zero, their energies agreed within 0.13 meV per atom in nine of ten, but about one magnetic run in fifty ended in another state."}, "notes": ["A learned potential took the relaxation's first steps, and DFT finished it. No distortion of lower symmetry was looked for, except any that an order of spins or orbitals brings, so the crystal may be unstable against one.", "The values with spin–orbit coupling rest on a further run, with no atom moved. All the others leave it out.", "The hull is built from a list of measured and predicted phases of these elements, in the same method. Most of those were relaxed by a learned potential and then loosely by DFT, which in a few left the potential's cell as it was.", "In our tests the cohesive energies of 22 transition metals missed by 0.4 eV per atom on average, and a compound carries its elements' errors in proportion.", "The states at the Fermi level are averaged over about 0.1 eV.", "A label such as Pt1 counts that element's sites, in the structure's order.", "The formation energy is relative to hcp Y (ferromagnetic in r²SCAN, unlike the real metal; the moments lower that metal by about 40 meV per Y atom), hcp Mg, fcc Pt and diamond Si.", "Our list of phases has no other structure of this formula, so none was compared."], "values": {"formation_energy_eV_per_atom": -1.039, "energy_above_hull_meV_per_atom": 15, "cohesive_energy_eV_per_atom": 5.61, "band_gap_eV": 0.0, "states_at_fermi_level_per_eV_per_atom": 0.27, "unenhanced_sommerfeld_coefficient_mJ_per_K2_per_mol_of_atoms": 0.63, "density_g_per_cm3": 8.49, "volume_Å3_per_atom": 17.59, "magnetic_order": "none", "formation_energy_with_spin_orbit_eV_per_atom": -1.034, "band_gap_with_spin_orbit_eV": 0.0, "states_at_fermi_level_with_spin_orbit_per_eV_per_atom": 0.27, "dimensions_of_bonding": 3, "is_polar": false, "nearest_neighbours_Å": {"Pt–Si": 2.39, "Mg–Si": 2.57, "Y–Si": 3.12}, "neighbours": {"Y": "8 Si (4 at 3.12 and 4 at 3.26 Å), 6 Pt (4 at 3.17 and 2 at 3.37 Å) and 2 Mg at 3.37 Å", "Mg": "4 Si at 2.57 Å, 4 Pt at 2.91 Å and 4 Y at 3.37 Å", "Pt1": "4 Si at 2.57 Å, 4 Mg at 2.91 Å and 4 Y at 3.37 Å", "Pt2": "5 Si (1 at 2.39 and 4 at 2.41 Å) and 4 Y at 3.17 Å", "Si1 and Si2": "4 Pt at 2.41 Å, 4 Si at 2.91 Å and 4 Y at 3.26 Å", "Si3": "3 Pt (1 at 2.39 and 2 at 2.57 Å), 2 Mg at 2.57 Å and 4 Y at 3.12 Å"}, "shortest_distances_of_other_pairs_Å": {"Pt–Pt": 3.84}, "lowest_mixture_of_other_formulas": [{"formula": "Y2PtSi3", "space_group": "P6/mmm", "share_of_atoms": 0.375, "formation_energy_eV_per_atom": -1.089, "structure_is_by_analogy": true}, {"formula": "YPt2Si2", "space_group": "P4/nmm", "share_of_atoms": 0.312, "formation_energy_eV_per_atom": -1.167, "structure_is_from": "the Materials Project"}, {"formula": "Mg4Pt4Si3", "space_group": "C2/c", "share_of_atoms": 0.275, "formation_energy_eV_per_atom": -0.844, "structure_is_by_analogy": true}, {"formula": "YPtSi", "space_group": "Pmmn", "share_of_atoms": 0.037, "formation_energy_eV_per_atom": -1.292, "structure_is_by_analogy": true}], "energy_above_that_mixture_meV_per_atom": 15}, "structure": {"cell": {"a": 4.115, "c": 10.384}, "sites": [["Y", "2g", 0, 0.5, 0.2568], ["Mg", "1a", 0, 0, 0], ["Pt", "1b", 0.5, 0.5, 0], ["Pt", "2g", 0, 0.5, 0.621], ["Si", "1c", 0.5, 0.5, 0.5], ["Si", "1d", 0, 0, 0.5], ["Si", "2g", 0, 0.5, 0.8511]], "relaxed_in": "r²SCAN", "before_relaxation": {"source": "a calculated one from the Alexandria database", "space_group": "P-4m2", "cell": {"a": 4.116, "c": 10.528}, "sites": [["Y", "2g", 0, 0.5, 0.2535], ["Mg", "1a", 0, 0, 0], ["Pt", "1b", 0.5, 0.5, 0], ["Pt", "2g", 0, 0.5, 0.6221], ["Si", "1c", 0.5, 0.5, 0.5], ["Si", "1d", 0, 0, 0.5], ["Si", "2g", 0, 0.5, 0.8505]]}}, "notes_on_the_results": {"notes": ["No lower state came from starting with parallel spins."]}, "run_times": {"relaxation_and_ground_state": ["The learned potential PET-MAD, first guess at the structure, which DFT may not use (10 atoms): 9 s on 4 vCPUs (AMD EPYC).", "r²SCAN single point, 5 runs (10 atoms): from 6 s (196 k-points, light settings) to 17 s (64 k-points, spin-polarised) on 4 vCPUs (AMD EPYC), summing to 58 s.", "r²SCAN relaxation (10 atoms, 256 k-points, 6 steps): 14 s on 16 vCPUs (AMD EPYC).", "r²SCAN single point with band energies (10 atoms, 256 k-points, bands at 126 k-points): 13 s on 16 vCPUs (AMD EPYC).", "r²SCAN single point with density of states (10 atoms, 147 k-points, 1,176-point k-mesh for the density of states): 24 s on 4 vCPUs (AMD EPYC).", "r²SCAN+SOC single point with density of states (10 atoms, 147 k-points, 1,176-point k-mesh for the density of states): 26 s on 16 vCPUs (AMD EPYC).", "Together these used 20 vCPU-minutes."]}}